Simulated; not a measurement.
{"formula": "YSb", "space_group": "Fm-3m", "property": "vacancy", "of": {"defect": "Sb vacancy", "charge": 0}, "method": {"name": "r²SCAN+rVV10 supercell, relaxed in a fixed cell", "program": "dft", "known_error": "In 25 pure metals the vacancy's energy was 0.3 eV from the measured one on average and up to 1.1 eV off; no alloy or metallic compound was checked, and of magnetic compounds only two oxides, whose O vacancies were 0.3 and 0.9 eV too high."}, "notes": ["It is in a supercell of 54 atoms that repeats every 13.1 Å.", "Its cell was run without spin, so no moment was looked for.", "In the compound the chemical potential of Sb is at most its element's, and wherever it is lower, the vacancy costs less by as much.", "The values leave out spin–orbit coupling."], "values": {"formation_energy_with_its_atom_put_in_its_element_eV": 3.56, "the_same_with_no_atom_moved_eV": 3.6, "element_as": "rhombohedral Sb (space group R-3m)", "change_of_net_moment_muB": null}, "structure": {"cell": {"a": 6.183}, "sites": [["Y", "4a", 0, 0, 0], ["Sb", "4b", 0.5, 0.5, 0.5]], "relaxed_in": "r²SCAN+rVV10", "starting_structure": "a measured one from the Crystallography Open Database"}, "ground_state": {"method": "r²SCAN+rVV10", "program": "dft", "energy_above_hull_meV_per_atom": 0, "magnetic_order": "none"}, "notes_on_the_results": {"notes": ["Relaxing moves the nearest atoms: 6 Y by 0.04 Å outwards.", "A learned potential (PET-OMat) gave DFT its first guess, and found no other low minimum by pushing the atoms around this vacancy."]}, "run_times": {"this_property": ["The learned potential PET-OMat, relaxations of a supercell with a vacancy (53 atoms, 1 defect position): 42 s on 16 vCPUs (AMD EPYC).", "r²SCAN+rVV10 relaxation in a fixed cell, 2 runs (2×2×2 k-mesh, 3 steps): 11 s (53 atoms) and 15 s (54 atoms) on 16 vCPUs (AMD EPYC).", "r²SCAN+rVV10 single point, 3 runs: from 4 s (2 atoms, 6×6×6 k-mesh) to 27 s (53 atoms, 2×2×2 k-mesh) on 4 vCPUs (AMD EPYC), summing to 38 s.", "r²SCAN+rVV10 single point (53 atoms, 5×5×5 k-mesh): 44 s on 16 vCPUs (AMD EPYC).", "Together these used 32 vCPU-minutes.", "Its runs, timed or not, include those on the perfect crystal, but not any shared ones behind its element's energy."]}}